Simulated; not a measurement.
{"formula": "Au3SiBi", "space_group": "Imma", "property": "electric field gradients and quadrupole couplings", "method": {"name": "r²SCAN", "program": "dft", "known_error": "These runs use's own PAW data, which differ from the ground state's."}, "notes": ["Spin–orbit coupling is left out, which can move the gradients at and beside Au and Bi. In our tests it moved some heavy elements' by next to nothing, and Bi's in Bi₂Se₃ by over half."], "caution": "Some of these results are doubtful; see the notes after them.", "structure": {"cell": {"a": 4.279, "b": 4.375, "c": 22.465}, "sites": [["Au", "4e", 0, 0.25, 0.0431], ["Au", "4e", 0, 0.25, 0.2957], ["Au", "4e", 0, 0.25, 0.7999], ["Si", "4e", 0, 0.25, 0.1499], ["Bi", "4e", 0, 0.25, 0.558]], "relaxed_in": "r²SCAN", "starting_structure": "a calculated one from the Alexandria database"}, "values": {"sites": {"Au1": {"Vzz_1e21_V_per_m2": -16.0, "asymmetry": 0.3, "isotope": "197Au", "quadrupole_coupling_size_MHz": 211, "highest_NQR_line_MHz": 107}, "Au2": {"Vzz_1e21_V_per_m2": -15.0, "asymmetry": 0.21, "isotope": "197Au", "quadrupole_coupling_size_MHz": 199, "highest_NQR_line_MHz": 100}, "Au3": {"Vzz_1e21_V_per_m2": -14.6, "asymmetry": 0.76, "isotope": "197Au", "quadrupole_coupling_size_MHz": 193, "highest_NQR_line_MHz": 105}, "Si": {"Vzz_1e21_V_per_m2": -1.66, "asymmetry": 0.26}, "Bi": {"Vzz_1e21_V_per_m2": -2.62, "asymmetry": 0.47, "Vzz_axis": "along c", "isotope": "209Bi", "quadrupole_coupling_size_MHz": 26.8, "highest_NQR_line_MHz": 4.38}}}, "ground_state": {"method": "r²SCAN", "program": "dft", "energy_above_hull_meV_per_atom": 43, "magnetic_order": "none"}, "notes_on_the_results": {"notes": ["The gradients are for atoms at rest. Vzz is the tensor's principal value of largest size. A coupling is the size of eQVzz/h, for the isotope's tabulated quadrupole moment Q (Stone, IAEA, INDC(NDS)-0833, 2021, and for Bi arXiv:2503.19488). A site's number counts its element's sites in the structure's order.", "At Bi, a coarser mesh of k-points changes the gradient by 15%.", "By Löwdin's projections in the DFT code, Bi's p orbital along the axis of Vzz holds 0.99 electrons, and the two across it 1.03 each on average. These counts move charge from anions to cations, so they compare only between sites with like neighbours, and to about 0.03 electron. In our tests an imbalance of under 0.2 electron followed the gradient poorly.", "The gradient at Au1, Au2 and Au3 is less sure than the known error says. Those of linear gold(I) were 11 to 38% too small, and those of square-planar gold(III) up to 1.9 mm/s off, most of all where the measured one is near zero.", "At Au1, Au2, Au3 and Si, a coarser mesh of k-points may change the gradient by up to a quarter, or by 0.04 × 10²¹ V/m² where it is small.", "The remaining notes are on the crystal's structure and ground state.", "The crystal's relaxation began in space group C2/m with 10 atoms in the primitive cell, and ended within 0.03 Å of the higher symmetry of space group Imma."]}, "run_times": {"this_property": ["r²SCAN single point with electric field gradients (10 atoms, 1,920 k-points): 79 s on 16 vCPUs (Intel Xeon).", "r²SCAN single point with electric field gradients on a coarser k-mesh as a check (10 atoms, 880 k-points): 2.7 min on 4 vCPUs (Intel Xeon).", "r²SCAN single point (10 atoms, 480 k-points): 15 s on 16 vCPUs (AMD EPYC).", "Together these used 36 vCPU-minutes."]}}